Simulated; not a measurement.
{"formula": "SrMn6O12", "space_group": "C2/m", "property": "band gap", "method": {"name": "HSE06, without phonons or spin–orbit coupling", "program": "dft", "known_error": "In our tests on 44 magnetic insulators of 3d metals, HSE06 missed the measured gap, mostly an edge of absorption, by 0.7 eV on average, and was usually too wide."}, "notes": ["HSE06 can hold up moments and open a false gap in a compound that is really a metal, as many with one d electron or a mixed valence are.", "The remaining notes are on the crystal's structure and ground state.", "r²SCAN+U can choose the wrong magnetic order, or give one to a crystal that really has none."], "structure": {"cell": {"a": 13.386, "b": 8.633, "c": 9.561, "beta": 131.48}, "sites": [["Sr", "4g", 0, 0.2265, 0], ["Mn", "4i", 0.1621, 0, 0.8174], ["Mn", "4i", 0.361, 0, 0.5396], ["Mn", "8j", 0.1447, 0.1665, 0.4733], ["Mn", "8j", 0.1629, 0.3324, 0.8158], ["O", "4i", 0.1378, 0, 0.5956], ["O", "4i", 0.1679, 0, 0.3608], ["O", "4i", 0.1968, 0, 0.0487], ["O", "4i", 0.4549, 0, 0.2577], ["O", "8j", 0.0385, 0.1634, 0.7354], ["O", "8j", 0.1363, 0.3361, 0.5848], ["O", "8j", 0.1625, 0.3265, 0.3499], ["O", "8j", 0.2138, 0.3344, 0.082]], "relaxed_in": "r²SCAN+U (U = 1.7 eV on Mn)", "starting_structure": "a guess, made by putting other elements into another crystal's structure, and relaxing or resizing it with learned potentials"}, "values": {"band_gap_eV": 1.54, "gap_type": null, "least_direct_gap_eV": null, "sizes_of_the_largest_moments_within_atomic_spheres_μB": {"Mn": 3.27}}, "ground_state": {"method": "r²SCAN+U", "program": "dft", "energy_above_hull_meV_per_atom": 0, "band_gap_eV": 0.45, "magnetic_order": "antiferromagnetic"}, "notes_on_the_results": {"notes": ["Whether the gap is direct is left open, since the calculated cell, of 76 atoms, is nearly 6 copies of a smaller one, whose bands it folds together."]}, "run_times": {"this_property": ["HSE06 single point with band energies (76 atoms, 9 k-points, bands at 3 k-points, spin-polarised): 2.3 min on 32 vCPUs (AMD EPYC)."]}}